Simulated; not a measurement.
{"formula": "Y2Rh3Ga", "space_group": "R-3m", "property": "orbital make-up of the electronic states", "method": {"name": "r²SCAN, with Löwdin's projections of the states", "program": "our DFT code", "known_error": "In our tests on 61 crystals, our DFT code and VASP agreed within 0.05 eV on a centre and 1 point on a share nine times in ten, but another choice of orbitals often changes a share by 10 to 60% of itself, and typically moves a centre by 0.1 eV, or by 0.3 for an early metal's d and 0.7 for a metal's p."}, "notes": ["Our DFT code projects the states on free atoms' orbitals, made orthogonal by Löwdin's method, and our own script averages over energy, so counts and shares are approximate.", "A shell's centre is the mean energy of the middle 80% of its filled states, over all its element's atoms, and its marks are the means around their 10% and 90% points. Its count includes its share of the bonds, so a formally empty shell has one too.", "Energies are from the Fermi level, and states are counted down to −12 eV, or −17 for Y 4d, Ga 4s and Ga 4p. A shell may have gaps between its marks, so its centre is a mean and needn't be a level. Weight in a distant band can pull a mark far out, and the centre too.", "Densities of states are of both spins, and are converged to about 5%, except beside narrow peaks and in dips. Those at the Fermi level are averaged over about 0.1 eV, so beside a steep edge they take in its tail.", "The rest of the states lies in shells that aren't named, such as most elements' outer s, or in no orbital, as between the atoms. Most metals' empty p shells aren't projected on, so their neighbours' counts and shares take in part of that weight.", "The d shell of Y is wide enough to take in part of the neighbours' states, so its weight in the filled states and at the Fermi level can be too high."], "values": {"filled_shells": {"Y 4d": {"electrons_per_atom": 2.0, "centre_eV": -2.54, "lower_mark_eV": -4.8, "upper_mark_eV": -0.6}, "Rh 4d": {"electrons_per_atom": 8.4, "centre_eV": -2.47, "lower_mark_eV": -4.1, "upper_mark_eV": -0.9}, "Ga 4s": {"electrons_per_atom": 1.1, "centre_eV": -7.41, "lower_mark_eV": -8.3, "upper_mark_eV": -3.8}, "Ga 4p": {"electrons_per_atom": 2.2, "centre_eV": -3.24, "lower_mark_eV": -4.8, "upper_mark_eV": -0.8}}, "states_at_the_fermi_level_per_eV_per_atom": 0.45, "mean_states_per_eV_per_atom_in_ranges_from_the_fermi_level": {"−1.5 to 0 eV": 0.88, "−0.3 to 0 eV": 0.46, "0 to 0.3 eV": 0.46, "0 to 1.5 eV": 0.49}, "shares_at_the_fermi_level_percent": {"Rh 4d": 40, "Y 4d": 26, "Ga 4p": 13, "Ga 4s": 2, "the rest": 19}, "states_at_the_fermi_level_per_eV_per_atom_of_its_element": {"Y 4d": 0.36, "Rh 4d": 0.36, "Ga 4s": 0.049, "Ga 4p": 0.35}}, "structure": {"cell": {"a": 5.589, "c": 11.795}, "sites": [["Y", "6c", 0, 0, 0.3695], ["Rh", "9d", 0.5, 0, 0.5], ["Ga", "3a", 0, 0, 0]], "relaxed_in": "r²SCAN", "starting_structure": "a calculated one from the Open Quantum Materials Database"}, "ground_state": {"method": "r²SCAN", "program": "our DFT code", "energy_above_hull_meV_per_atom": 0, "magnetic_order": "none"}, "notes_on_the_results": {"notes": ["Within 1.5 eV of the Fermi level the density of states, per eV and atom and averaged over about 0.1 eV, is highest (1.51) at −1.15 eV. Within 1.5 eV of the Fermi level it is lowest (0.26) at +0.90 eV."]}, "run_times": {"this_property": ["Our DFT code, r²SCAN single point with density of states (6 atoms, 8×8×8 k-mesh, 15×15×15 k-mesh for the density of states): 13 s on 16 vCPUs (AMD EPYC)."]}}